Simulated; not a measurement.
{"formula": "HfS2", "space_group": "P6_3/mmc", "property": "point defect", "of": {"defect": "Ta on Hf's site"}, "method": {"name": "HSE06 supercell at one k-point, with the atoms held where r²SCAN+rVV10 left them after a search in PBEsol, and corrected for its size", "program": "VASP 6.6.1, with our DFT code for the band gap and the permittivities, and pydefect 0.10.1 for the correction", "known_error": "Twenty donors' levels were 0.13 eV from measured ones on average, but the eight deeper than 0.1 eV were 0.3 off and the worst 1.2."}, "notes": ["Charges from +1 to −1 were calculated, in a supercell of 54 atoms whose images lie 10.9 Å apart. There, at one mean-value k-point, away from Γ, VASP relaxed ten defect structures with PBEsol, and then, with r²SCAN+rVV10, the best at each charge that the defect held. A relaxation stops, often at its first step in the second functional, once it is predicted to gain under 4 meV more in the first or 8 meV in the second, and that gain is counted. One that runs out of steps may have up to 50 meV left. The size correction (after Kumagai and Oba) uses a static permittivity of 4 to 32 by axis.", "Where Ta has a partly filled d or f shell, its levels are less sure, since its structures and spins come from semilocal functionals, and a hybrid too can misplace such a shell.", "Only the nearest neighbours are listed, so longer bonds may be left out.", "The remaining notes are on the crystal's structure and ground state.", "The gap in r²SCAN+rVV10 is typically 20 to 30% too narrow, by our tests."], "caution": "The crystal's structure or ground state is in some doubt; see the notes after the results.", "values": {"host_band_gap_eV": 1.88, "stable_charges": [1, 0], "further_charges_may_be_stable": true, "transition_levels": [{"charges": "+1/0", "above_valence_band_eV": 1.37, "below_conduction_band_eV": 0.51}]}, "structure": {"cell": {"a": 3.63, "c": 12.9}, "sites": [["Hf", "2a", 0, 0, 0], ["S", "4f", "1/3", "2/3", 0.1114]], "relaxed_in": "r²SCAN+rVV10", "starting_structure": "a calculated one from the Alexandria database"}, "ground_state": {"method": "r²SCAN+rVV10", "program": "our DFT code", "energy_above_hull_meV_per_atom": 26, "magnetic_order": "none"}, "notes_on_the_results": {"notes": ["VASP then ran HSE06 on four of the defect's structures and on the perfect cell, with the atoms held. Those are the states that were stable in r²SCAN or might become so, with any other spin that lay lowest in PBEsol but that neither of the two could hold, and the hybrid hasn't tested any other charge. The valence-band top is the perfect cell's highest level, moved by r²SCAN's step from its k-point to the true top, and the gap of 1.9 eV is HSE06's by our DFT code. These values leave out spin–orbit coupling, which narrows the ground state's gap by 0.03 eV.", "As the Fermi level rises through the gap, the defect's charge goes from +1 to 0. (+1/0) lies 1.37 eV above the valence-band top and 0.51 eV below the conduction-band bottom. No negative state was found to be stable in the gap (but no starting structure put a second electron into the first one's distortion).", "Counting from the valence-band top, the study from r²SCAN+rVV10's energies, in the same gap, has (+1/0) at 1.21 eV. That study's energy at a charge of 0 isn't plain r²SCAN's, whose self-interaction tends to spread a carrier. The trapped electron's energy is taken from its orbital, as calculated in the same structure without that carrier.", "At a charge of +1, it has 6 S at 2.45 to 2.49 Å, where Hf had 6 S at 2.54 Å. At a charge of 0, with one unpaired electron and 69% of the atoms' spin on one Ta, it has 6 S at 2.45 to 2.50 Å, where Hf had 6 S at 2.54 Å.", "With self-interaction taken out, the study in r²SCAN traps an electron 0.67 eV from the conduction-band bottom, at a charge of 0. Methods can differ by half an eV or more on such a carrier, even on one structure.", "The remaining notes are on the crystal's structure and ground state.", "The crystal lies 26 meV per atom above another structure of this formula, in space group P-3m1."]}, "run_times": {"this_property": ["Our DFT code, r²SCAN single point, 2 runs (6 atoms): 3 s (98 k-points) and 3 s (300 k-points) on 4 vCPUs (AMD EPYC).", "Our DFT code, r²SCAN single point with band energies, 3 runs (6 atoms): from 4 s (98 k-points, bands at 35 k-points) to 8 s (192 k-points, bands at 4 k-points) on 4 vCPUs (AMD EPYC), summing to 17 s.", "Our DFT code, HSE06 single point with band energies (6 atoms, 192 k-points, bands at 1 k-point): 39 s on 16 vCPUs (AMD EPYC).", "Our DFT code, r²SCAN DFPT Γ-point phonons, permittivity and Born charges with their ground state (6 atoms, 192 k-points, 576-point k-mesh for the density and further k-points of its own for the field's response): 39 s on 16 vCPUs (AMD EPYC).", "pydefect, finite-size charge corrections, 18 runs: 2 to 3 s each on 4 vCPUs, summing to 46 s.", "Its runs, timed or not, include those on the perfect crystal, and the semilocal search for the defect's structures."]}}